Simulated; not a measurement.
{"formula": "SiC", "crystal": "3C-SiC", "space_group": "F-43m", "property": "how much a point defect lowers the lattice thermal conductivity", "of": {"defect": "Au on C's site", "site": "4c (0.25, 0.25, 0.25)", "charge": 3, "unpaired_electrons": 0, "guest's_distance_from_that_site_in_r²SCAN_Å": 0.01, "masses_amu": {"Au": 197.0, "C": 12.0}, "1e20_per_cm3_as_percent_of_the_atoms": 0.1}, "series": ["Defects on C's site in 3C-SiC, at a charge of +3, as scatterers of heat", "Au on C's site in 3C-SiC, at each charge, as a scatterer of heat", "Au on C's site in different crystals, at a charge of +3, as a scatterer of heat"], "method": {"programs": "VASP 6.6.1 for the forces, phono3py 4.13 for three-phonon scattering and the Boltzmann equation, FourPhonon 1.3 for four-phonon scattering, and our own scripts for the sum over the three lowest branches, isotope scattering (by Tamura's formula), relaxations, force constants and T-matrix", "steps": ["The defect's spin and starting structure were taken from a separate search of ours in VASP, among several structures. By that search's energies in r²SCAN, set against HSE06's band edges, this is its stable charge for Fermi levels from 0 to 1.35 eV above the valence-band top, in a gap of 2.23 eV.", "It was relaxed in r²SCAN in supercells of 64 and 216 sites, and from r²SCAN's structure in HSE06 and in PBEsol in 64, each at that method's own lattice constants, in a uniform background charge. Since one k-point can distort a defect in the small supercell, r²SCAN relaxed it there with 4 symmetric ones, and the force that one alone then leaves was taken out of the other two methods' relaxations. Its distances and stretching constants are given for the large supercell in r²SCAN, and for the small one in the other two.", "In each of those, force constants were calculated for the guest and its first neighbours, and for any far-moved or spin-bearing atoms and their neighbours, by moves of ±0.02 Å, with symmetry used for equivalent atoms. HSE06 and PBEsol take the change from the small supercell to the large one from r²SCAN. Further out, to about 8 Å, the change in the force constants comes from the defect's strain and the pure crystal's third-order constants.", "Each phonon's rate of scattering is the T-matrix's, which holds to all orders for one defect in an endless crystal (after Mingo and others, 2010). It's averaged over the defect's orientations, multiplied by the concentration, and added to the phonon's other rates. A rate that is given for a frequency is a weighted mean over the phonons within about 12% of it, each scaled to it as the fourth power (or within about 20% and as the square, for the pure crystal's). So near a sharp resonance it can be far from the rate at that very frequency. Mass and bonds interfere, so their separate parts don't add up to the whole. A resonance here is a frequency at which one scattering channel's phase shift rises through an odd multiple of π/2, where that channel scatters as strongly as it can. It may be sharp or very broad, and is counted only if the shift goes on by at least 0.1π before it falls back. The shifts are found with the crystal's spectrum smoothed over about 0.2% of its highest frequency, so a resonance that needs a sharper feature of that spectrum, such as a flat band's edge, isn't counted. In 200 tests on coarser grids of frequencies and wavevectors, 96% gave the same result within 3%. In the others the lowest resonance moved by up to 60%, or was found on only one grid.", "The pure crystal was relaxed in each method, at 0 K and with no thermal expansion. HSE06's was relaxed in r²SCAN with the hybrid's change in the forces and stress added, as found in a supercell of 64 atoms.", "Its harmonic force constants come from moving each atom by ±0.02 Å, in r²SCAN in a supercell of 216 atoms. HSE06's and PBEsol's are those, plus the method's own difference from r²SCAN in 64 atoms. Each supercell has one k-point, away from Γ, and a cutoff of 420 eV. The dipoles' long-range part has VASP's Born charges in PBEsol, and the electronic permittivity in r²SCAN from our DFT code. It's multiplied by 1.02 in HSE06 and 0.92 in PBEsol, as fitted to their distant force constants.", "Its third- and fourth-order constants were fitted to the forces in small, randomly shaken supercells, in r²SCAN and in PBEsol. HSE06 has no fit of its own. It takes r²SCAN's, with the third order multiplied by 1.02, the ratio of the two methods' cubic forces in one shaken supercell.", "The conductivity is the lattice's alone, with three-phonon, four-phonon and natural isotope scattering, and is a mean over directions unless one is named. Relaxation times were summed over a mesh of 29,791 wavevectors, except in the three lowest branches, which our own script summed over 6,000 distinct ones that crowd towards Γ. There the three- and four-phonon rates are interpolated, with the three-phonon ones near Γ calculated on meshes two and four times as fine. For longer waves than were calculated, both are taken to fall as the square of the frequency. What the full solution of the Boltzmann equation adds to the relaxation times' result was taken from a mesh of 9,261 wavevectors, and the tunnelling between branches was added."], "known_error": "This method missed our pass mark against measurements at 300 K. For 11 impurities that give few free carriers, r²SCAN's added thermal resistivity is typically off by a factor of 1.6, either way, where the mark was 1.5. The worst three are off by 2.5 to 3, and the conductivity itself typically by 22%. Of 21 pairs of their samples that differ clearly, 15 are in the right order. A twelfth impurity gave no result. It's much worse for dopants that give free carriers. For five in Si, 3C-SiC and GaN, the measured added resistivity is typically four times r²SCAN's, and can be far more, probably because the carriers' own scattering is left out. So these values aren't those of a crystal with that many free carriers. The change in the force constants is cut off beyond the nearest atoms, in every method alike. Against r²SCAN's own forces for a frozen sound wave, on ten dopants, that put the bonds' part of the scattering off by about 10% in the middle of the acoustic band, and by a typical factor of 1.5 (2.7 at worst) at the lowest frequencies tested, either way. Against published calculations of 12 defects, r²SCAN's added resistivity is within 40% for nine. For three shallow dopants it's about two to four times smaller than theirs, which we haven't explained."}, "results": {"r²SCAN": {"mean_conductivity_at_300_K_without_free_carriers_W_per_m_K": {"pure": 477, "1e17 per cm³": 472, "1e18 per cm³": 451, "1e19 per cm³": 355, "1e20 per cm³": 145, "1e21 per cm³": 30.0}, "defects_per_cm3_that_lower_it_by": {"a tenth": 2.4e+18, "half": 3.7e+19}, "with_1e20_defects_per_cm3": {"fall_at_300_K_percent": 70, "added_thermal_resistivity_at_300_K_m_K_per_kW": 4.8, "conductivity_at_300_K_with_part_of_the_scattering_W_per_m_K": {"the change of mass alone": 145, "the change of the bonds alone": 241}, "other_conductivities_W_per_m_K": {"at 200 K": {"pure": 921, "with_defects": 170}, "at 400 K": {"pure": 317, "with_defects": 125}, "at 600 K": {"pure": 190, "with_defects": 96.9}, "with boundaries that limit free paths to 20 nm, at 300 K": {"pure": 37.9, "with_defects": 29.0}, "with boundaries that limit free paths to 100 nm, at 300 K": {"pure": 115, "with_defects": 63.3}, "with boundaries that limit free paths to 1000 nm, at 300 K": {"pure": 282, "with_defects": 103}}, "below_which_half_of_the_heat_is_carried_by_relaxation_times_at_300_K": {"frequency_THz": {"pure": 5.7}, "free_path_nm": {"pure": 470}}, "mean_scattering_rates_of_phonons_at_300_K_per_ns": {"2 THz": {"by_the_defects": 32, "by_their_mass_alone": 4.8, "by_their_bonds_alone": 0.19, "in_the_pure_crystal": 1.9}, "3 THz": {"by_the_defects": 80, "by_their_mass_alone": 68, "by_their_bonds_alone": 1.2, "in_the_pure_crystal": 9.2}, "4 THz": {"by_the_defects": 26, "by_their_mass_alone": 880, "by_their_bonds_alone": 6.0, "in_the_pure_crystal": 8.1}, "6 THz": {"by_the_defects": 37, "by_their_mass_alone": 130, "by_their_bonds_alone": 230, "in_the_pure_crystal": 25}, "8 THz": {"by_the_defects": 110, "by_their_mass_alone": 65, "by_their_bonds_alone": 110, "in_the_pure_crystal": 28}, "12 THz": {"by_the_defects": 140, "by_their_mass_alone": 79, "by_their_bonds_alone": 100, "in_the_pure_crystal": 100}}}, "lowest_resonance": {"frequency_THz": 2.4}, "the_guest's_neighbours": [{"to": "4 Si", "distance_Å": 2.31, "stretching_constant_eV_per_Å2": 11.3}], "C's_neighbours_in_the_pure_crystal": [{"to": "4 Si", "distance_Å": 1.89, "stretching_constant_eV_per_Å2": 10.0}], "principal_stiffnesses_against_moving_that_atom_alone_eV_per_Å2": {"Au": [17.2, 17.2, 17.2], "C in the pure crystal": [25.4, 25.4, 25.4]}}, "HSE06": {"mean_conductivity_at_300_K_without_free_carriers_W_per_m_K": {"pure": 517, "1e17 per cm³": 510, "1e18 per cm³": 486, "1e19 per cm³": 381, "1e20 per cm³": 151, "1e21 per cm³": 30.8}, "defects_per_cm3_that_lower_it_by": {"a tenth": 2.2e+18, "half": 3.5e+19}, "with_1e20_defects_per_cm3": {"fall_at_300_K_percent": 71, "added_thermal_resistivity_at_300_K_m_K_per_kW": 4.7, "conductivity_at_300_K_with_part_of_the_scattering_W_per_m_K": {"the change of mass alone": 150, "the change of the bonds alone": 242}, "other_conductivities_W_per_m_K": {"at 200 K": {"pure": 986, "with_defects": 176}, "at 400 K": {"pure": 344, "with_defects": 131}, "at 600 K": {"pure": 207, "with_defects": 102}, "with boundaries that limit free paths to 20 nm, at 300 K": {"pure": 39.1, "with_defects": 29.7}, "with boundaries that limit free paths to 100 nm, at 300 K": {"pure": 121, "with_defects": 65.2}, "with boundaries that limit free paths to 1000 nm, at 300 K": {"pure": 305, "with_defects": 108}}, "below_which_half_of_the_heat_is_carried_by_relaxation_times_at_300_K": {"frequency_THz": {"pure": 5.8}, "free_path_nm": {"pure": 510}}, "mean_scattering_rates_of_phonons_at_300_K_per_ns": {"2 THz": {"by_the_defects": 140, "by_their_mass_alone": 4.8, "by_their_bonds_alone": 0.23, "in_the_pure_crystal": 1.9}, "3 THz": {"by_the_defects": 35, "by_their_mass_alone": 68, "by_their_bonds_alone": 1.5, "in_the_pure_crystal": 8.5}, "4 THz": {"by_the_defects": 19, "by_their_mass_alone": 860, "by_their_bonds_alone": 11, "in_the_pure_crystal": 7.4}, "6 THz": {"by_the_defects": 37, "by_their_mass_alone": 130, "by_their_bonds_alone": 88, "in_the_pure_crystal": 22}, "8 THz": {"by_the_defects": 120, "by_their_mass_alone": 66, "by_their_bonds_alone": 110, "in_the_pure_crystal": 28}, "12 THz": {"by_the_defects": 140, "by_their_mass_alone": 78, "by_their_bonds_alone": 110, "in_the_pure_crystal": 91}}}, "lowest_resonance": {"frequency_THz": 2.3}, "the_guest's_neighbours": [{"to": "4 Si", "distance_Å": 2.3, "stretching_constant_eV_per_Å2": 11.7}], "C's_neighbours_in_the_pure_crystal": [{"to": "4 Si", "distance_Å": 1.88, "stretching_constant_eV_per_Å2": 10.5}], "principal_stiffnesses_against_moving_that_atom_alone_eV_per_Å2": {"Au": [16.3, 16.3, 16.3], "C in the pure crystal": [26.1, 26.1, 26.1]}}, "PBEsol": {"mean_conductivity_at_300_K_without_free_carriers_W_per_m_K": {"pure": 463, "1e17 per cm³": 458, "1e18 per cm³": 439, "1e19 per cm³": 348, "1e20 per cm³": 141, "1e21 per cm³": 29.1}, "defects_per_cm3_that_lower_it_by": {"a tenth": 2.6e+18, "half": 3.8e+19}, "with_1e20_defects_per_cm3": {"fall_at_300_K_percent": 70, "added_thermal_resistivity_at_300_K_m_K_per_kW": 4.9, "conductivity_at_300_K_with_part_of_the_scattering_W_per_m_K": {"the change of mass alone": 139, "the change of the bonds alone": 221}, "other_conductivities_W_per_m_K": {"at 200 K": {"pure": 892, "with_defects": 166}, "at 400 K": {"pure": 306, "with_defects": 121}, "at 600 K": {"pure": 182, "with_defects": 94.0}, "with boundaries that limit free paths to 20 nm, at 300 K": {"pure": 37.5, "with_defects": 28.5}, "with boundaries that limit free paths to 100 nm, at 300 K": {"pure": 113, "with_defects": 62.1}, "with boundaries that limit free paths to 1000 nm, at 300 K": {"pure": 279, "with_defects": 102}}, "below_which_half_of_the_heat_is_carried_by_relaxation_times_at_300_K": {"frequency_THz": {"pure": 5.5}, "free_path_nm": {"pure": 510}}, "mean_scattering_rates_of_phonons_at_300_K_per_ns": {"2 THz": {"by_the_defects": 180, "by_their_mass_alone": 5.9, "by_their_bonds_alone": 0.25, "in_the_pure_crystal": 2.6}, "3 THz": {"by_the_defects": 37, "by_their_mass_alone": 100, "by_their_bonds_alone": 1.6, "in_the_pure_crystal": 8.7}, "4 THz": {"by_the_defects": 21, "by_their_mass_alone": 820, "by_their_bonds_alone": 12, "in_the_pure_crystal": 7.2}, "6 THz": {"by_the_defects": 41, "by_their_mass_alone": 110, "by_their_bonds_alone": 90, "in_the_pure_crystal": 25}, "8 THz": {"by_the_defects": 130, "by_their_mass_alone": 65, "by_their_bonds_alone": 120, "in_the_pure_crystal": 32}, "12 THz": {"by_the_defects": 140, "by_their_mass_alone": 95, "by_their_bonds_alone": 99, "in_the_pure_crystal": 100}}}, "lowest_resonance": {"frequency_THz": 2.3}, "the_guest's_neighbours": [{"to": "4 Si", "distance_Å": 2.3, "stretching_constant_eV_per_Å2": 11.5}], "C's_neighbours_in_the_pure_crystal": [{"to": "4 Si", "distance_Å": 1.89, "stretching_constant_eV_per_Å2": 10.1}], "principal_stiffnesses_against_moving_that_atom_alone_eV_per_Å2": {"Au": [16.0, 16.0, 16.0], "C in the pure crystal": [24.3, 24.3, 24.3]}}}, "agreement": "At 300 K, 1e20 of these defects per cm³ lower the mean conductivity by 70% in r²SCAN, 71% in HSE06 and 70% in PBEsol. So the methods agree closely on the added resistivity, whose largest value is 1.05 times the smallest. Beside that of the C that it replaces, the guest's mean stiffness is 32% lower in r²SCAN, 38% lower in HSE06 and 34% lower in PBEsol. In every method the change of mass alone scatters more than that of the bonds. The lowest resonance is at 2.4 THz in r²SCAN, 2.3 THz in HSE06 and 2.3 THz in PBEsol.", "structure": {"host": {"cell_in_Å": {"r²SCAN": {"a": 4.354}, "HSE06": {"a": 4.344}, "PBEsol": {"a": 4.358}}, "sites_in_r²SCAN": [["Si", "4a", 0.0, 0.0, 0.0], ["C", "4c", 0.25, 0.25, 0.25]], "starting_structure": "a measured one from the Crystallography Open Database"}, "the_guest's_place_in_r²SCAN_as_fractions_of_the_cell": [0.249, 0.249, 0.251], "nearby_atoms_in_r²SCAN_in_Å_from_the_guest_with_x_along_a_and_y_in_the_plane_of_a_and_b": [["Au", 0.0, 0.0, 0.0], ["Si", -1.33, -1.33, -1.34], ["Si", 1.33, 1.33, -1.33], ["Si", 1.34, -1.33, 1.33], ["Si", -1.33, 1.34, 1.33], ["C", -2.21, -2.21, 0.0], ["C", 0.0, -2.21, 2.21], ["C", -2.21, 0.0, 2.21], ["C", 2.21, 2.21, 0.0], ["C", -2.21, 0.01, -2.22], ["C", 0.0, 2.21, -2.21], ["C", 2.22, 0.01, 2.21], ["C", 2.22, -2.21, -0.01], ["C", 0.01, -2.21, -2.22], ["C", 2.21, 0.0, -2.21], ["C", -2.21, 2.22, -0.01], ["C", 0.01, 2.22, 2.21]]}, "notes": {"on all the methods": ["These values are for this defect alone, spread at random, with no clusters or precipitates. The higher concentrations may be far more than the crystal can dissolve.", "A charged defect comes with free carriers or with other defects that balance its charge, and their own scattering is left out, as is any heat that carriers conduct. For a shallow dopant, the free carriers can scatter more than the dopant does.", "The charge's pull on the ions is included only within the supercell. In 16 tests in r²SCAN, carrying it on to 11 Å by Coulomb's law typically raised the added resistivity by about 10% (from −4 to +21%), so it's probably a little low here, unless other charges screen that pull. The rates at the lowest frequencies typically rose by half, and at most nearly threefold, while some others fell. In 56 more tests it moved the lowest resonance by over 10% in about a tenth, and at most by a factor of two.", "Spin–orbit coupling is left out.", "In r²SCAN, the added resistivity at 1e20 per cm³ changes by 7.7% without the finest mesh of wavevectors, by relaxation times.", "In the small supercell, one k-point leaves a force of up to 0.22 eV/Å in r²SCAN on the structure that was relaxed with several. So the defect feels its periodic images strongly there, and the other methods' differences from r²SCAN are less sure.", "The pure crystal's own force constants and scattering rates were calculated once beforehand, in 93 core-hours, which the runs below leave out.", "VASP prints its BRMIX warning once in a charged cell's first, rough run, since that starts from neutral atoms' density. That one is harmless."]}, "run_times": ["r²SCAN relaxation in VASP, 2 runs (64 to 216 atoms): 355 to 693 s each on 32 vCPUs (AMD EPYC).", "r²SCAN relaxation in VASP (64 atoms): 40 s on 16 vCPUs (AMD EPYC).", "r²SCAN force constants in VASP (64 atoms): 372 s on 16 vCPUs (AMD EPYC).", "the change in the force constants, and the supercell's stability, 4 runs: 1 to 2 s each on 4 vCPUs (AMD EPYC, Intel Xeon).", "r²SCAN force constants in VASP, 3 runs (216 atoms): 960 to 1,674 s each on 32 vCPUs (AMD EPYC, Intel Xeon).", "the T-matrix, and the Boltzmann equation in phono3py, 3 runs: 298 to 401 s each on 16 vCPUs (AMD EPYC, Intel Xeon).", "the scattering's phase shifts, for any resonances, 3 runs: 78 to 80 s each on 16 vCPUs (Intel Xeon).", "HSE06 relaxation in VASP (64 atoms): 114 s on 16 vCPUs (Intel Xeon).", "HSE06 force constants in VASP (64 atoms): 983 s on 16 vCPUs (AMD EPYC).", "PBEsol relaxation in VASP (64 atoms): 53 s on 16 vCPUs (AMD EPYC).", "PBEsol force constants in VASP (64 atoms): 195 s on 16 vCPUs (AMD EPYC)."]}